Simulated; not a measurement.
{"formula": "KTa5O13", "space_group": "Pbcm", "property": "electric field gradients and quadrupole couplings", "method": {"name": "r²SCAN", "program": "dft", "known_error": "In our tests on 74 crystals, 83 quadrupole couplings of various elements lay typically 10% from the measured ones, and within 25% four times in five, though small ones can be far off."}, "notes": ["The gradients are for atoms at rest. Vzz is the tensor's principal value of largest size. A coupling is the size of eQVzz/h, for the isotope's tabulated quadrupole moment Q (Stone, IAEA, INDC(NDS)-0833, 2021). A site's number counts its element's sites in the structure's order.", "Spin–orbit coupling is left out, which can move the gradients at and beside Ta. In our tests it moved some heavy elements' by next to nothing, and Bi's in Bi₂Se₃ by over half.", "The remaining notes are on the crystal's structure and ground state.", "In a wide-gap oxide of Ti, V, Nb, Ta, Mo or W, the gap in r²SCAN is typically 0 to 15% below the measured edge of absorption, by our tests."], "caution": "Some of these results are doubtful; see the notes after them.", "structure": {"cell": {"a": 5.668, "b": 10.733, "c": 16.846}, "sites": [["K", "4d", 0.2042, 0.1741, 0.25], ["Ta", "4c", 0.3337, 0.25, 0], ["Ta", "8e", 0.1616, 0.5632, 0.0762], ["Ta", "8e", 0.3445, 0.6336, 0.637], ["O", "4d", 0.3672, 0.8461, 0.25], ["O", "8e", 0.0892, 0.5165, 0.6372], ["O", "8e", 0.1289, 0.106, 0.5036], ["O", "8e", 0.1314, 0.7185, 0.1259], ["O", "8e", 0.3621, 0.625, 0.5127], ["O", "8e", 0.4002, 0.2471, 0.1115], ["O", "8e", 0.4089, 0.0041, 0.6355]], "relaxed_in": "r²SCAN", "starting_structure": "a measured one from the Crystallography Open Database"}, "values": {"sites": {"K": {"Vzz_1e21_V_per_m2": -3.1, "asymmetry": 0.62, "Vzz_axis": "along c", "isotope": "39K", "quadrupole_coupling_size_MHz": 4.53, "highest_NQR_line_MHz": 2.4}, "Ta1": {"Vzz_1e21_V_per_m2": -40.1, "asymmetry": 0.6, "isotope": "181Ta", "quadrupole_coupling_size_MHz": 3076, "highest_NQR_line_MHz": 634}, "Ta2": {"Vzz_1e21_V_per_m2": -14.9, "asymmetry": 1.0, "isotope": "181Ta", "quadrupole_coupling_size_MHz": 1143, "highest_NQR_line_MHz": 219}, "Ta3": {"Vzz_1e21_V_per_m2": -18.2, "asymmetry": 0.34, "isotope": "181Ta", "quadrupole_coupling_size_MHz": 1393, "highest_NQR_line_MHz": 295}, "O1": {"Vzz_1e21_V_per_m2": 1.3, "asymmetry": 0.24, "isotope": "17O", "quadrupole_coupling_size_MHz": 0.804, "highest_NQR_line_MHz": 0.238}, "O2": {"Vzz_1e21_V_per_m2": -1.12, "asymmetry": 0.92, "isotope": "17O", "quadrupole_coupling_size_MHz": 0.692, "highest_NQR_line_MHz": 0.186}, "O3": {"Vzz_1e21_V_per_m2": -4.01, "asymmetry": 0.39, "isotope": "17O", "quadrupole_coupling_size_MHz": 2.48, "highest_NQR_line_MHz": 0.724}, "O4": {"Vzz_1e21_V_per_m2": -2.04, "asymmetry": 0.87, "isotope": "17O", "quadrupole_coupling_size_MHz": 1.26, "highest_NQR_line_MHz": 0.341}, "O5": {"Vzz_1e21_V_per_m2": -3.3, "asymmetry": 0.76, "isotope": "17O", "quadrupole_coupling_size_MHz": 2.04, "highest_NQR_line_MHz": 0.562}, "O6": {"Vzz_1e21_V_per_m2": -2.1, "asymmetry": 0.63, "isotope": "17O", "quadrupole_coupling_size_MHz": 1.3, "highest_NQR_line_MHz": 0.366}, "O7": {"Vzz_1e21_V_per_m2": 1.56, "asymmetry": 0.96, "isotope": "17O", "quadrupole_coupling_size_MHz": 0.966, "highest_NQR_line_MHz": 0.257}}}, "ground_state": {"method": "r²SCAN", "program": "dft", "energy_above_hull_meV_per_atom": 0, "magnetic_order": "none"}, "notes_on_the_results": {"notes": ["Where the asymmetry is near 1, Vzz's sign and axis say little."]}, "run_times": {"this_property": ["r²SCAN single point with electric field gradients (76 atoms, 48 k-points): 36 s on 16 vCPUs (AMD EPYC)."]}}